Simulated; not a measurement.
{"material": "amorphous SiO₂/largely crystalline HfO₂ with an oxide layer of 50% Ba and 50% Ca", "family": "dipole layers between amorphous silica and largely crystalline hafnia", "design": {"dopant": "Ca", "codopant": "Ba", "share": 50}, "added_cations_1e14_per_cm2": {"Ba": 3.63, "Ca": 3.63}, "method": "Learned potentials made this structure. NEP89 quenched the two films, and PET-MAD relaxed them, and then, with every mass set to 25 u, melted the middle of the stack at 5000 K, held it at 3200 K for 4.5 ps, cooled it to 1400 K in 9 ps and then to 100 K, and relaxed it. r²SCAN at 500 eV (PAW, Γ point, dipole correction) then relaxed it for up to 12 steps, towards 0.12 eV/Å. Atoms tagged 0 stayed where the potentials put them, and those tagged 2 moved as one body. The undoped stacks' and crystalline oxides' values were calculated beforehand in the DFT code, with the same PAW files. A threshold shift is the vacuum step of a blank, which is the same stack with a layer of HfO₂, less this stack's.", "check_against_measurements": "This method missed its check: for six elements, differences between mean shifts were 0.32 V off, where 0.25 was allowed and predicting no change gives 0.44. That supports a large change's direction, and not its size. The other quantities are unchecked. No measured shift was compared for Ba. No measured shift was compared for Ca.", "limits": "There is no silicon channel, gate metal or fixed charge, and the layer was put at the interface by hand. The potentials have no explicit long-range electrostatics. PET-MAD's energies favour large dipoles more than r²SCAN's do, so it probably exaggerates differences between layers. The slab's free faces can set its gap. The melt's height is fixed by an assumed volume for each oxide, which the added thickness mostly repeats.", "note": "This is one small glass. Its step scatters from glass to glass by 0.6 to 1.2 V, depending on the layer, so only the mean of many is a prediction. A state's shares are as the DFT code divides it among the atoms, and another division would give other shares.", "zero_of_the_shifts": "The blank only adds HfO₂ to HfO₂, which should shift nothing, yet its vacuum step lies 0.26 ± 0.05 V from that of the stack with no layer, for an unknown cause. So the zero of these shifts is unsure by about that much, and those from the blank were mostly more negative than the measured ones.", "threshold_shift_of_all_cells_V": {"mean": -1.093, "standard_error": 0.077, "cells": 128, "mean_from_the_stack_with_no_layer": -0.828}, "r2SCAN": {"vacuum_step_hafnia_less_silica_eV": 0.309, "slab_gap_eV": 3.016, "highest_filled_state_shares": {"O": 0.89, "Si": 0.0, "Hf": 0.02, "Ba": 0.05, "Ca": 0.04}, "lowest_empty_state_shares": {"O": 0.66, "Si": 0.3, "Hf": 0.0, "Ba": 0.03, "Ca": 0.01}, "threshold_shift_V": -1.285, "largest_force_left_eV_per_angstrom": 0.085, "dopants": {"Ba": {"effective_coordination_number": 4.08, "oxygen_bond_angstrom": 2.571, "share_of_its_oxygens_on_Si": 0.6, "share_of_its_oxygens_on_Hf": 0.33}, "Ca": {"effective_coordination_number": 4.87, "oxygen_bond_angstrom": 2.346, "share_of_its_oxygens_on_Si": 0.4, "share_of_its_oxygens_on_Hf": 0.6}}, "Si_O_Si_bridges": 44, "oxygens_on_one_Si": 8, "O_O_bonds": 0}, "structure_from_the_learned_potentials": {"cell_angstrom": [10.5, 10.5, 29.0], "elements": "O O O O O O Si O Si Si Si O O O O O Si Si Si O O O O O O Si Si Si O O O Si O O O O Si O O O O Si O O O O Si Si O O Si Si O O Si O O O O O Si Si Si Si O O O Si O O O Si O O Hf O O Hf O Hf O O O Hf O Hf O O O O Hf O Hf Hf Hf Hf O O O O O O Hf O O O Hf O Hf O O O O Hf O O Hf Hf O O O Hf O O Hf O Hf O O O Hf Hf O O O Hf Hf O O O O Hf O O O O O O Ba Ba O Ba O Ca Ca Ca O O Ca Ba", "tags": "1011100110110100010100100110001000010111100100001000111100111110010101012111221222212211122121112112112221111211222212122112211221112212211122211111111111111111", "positions_angstrom": [[7.813, 2.382, 9.971], [5.072, 6.774, 6.342], [6.297, 4.983, 8.861], [10.355, 5.671, 12.513], [3.155, 8.312, 10.121], [7.881, 7.636, 6.004], [1.552, 8.604, 6.347], [7.637, 7.476, 10.32], [4.712, 5.167, 9.34], [4.148, 9.952, 6.18], [7.001, 8.812, 9.482], [5.236, 6.334, 10.434], [2.979, 3.093, 6.249], [1.603, 3.841, 11.654], [3.766, 5.393, 8.072], [9.77, 1.144, 8.436], [4.413, 2.364, 6.48], [5.674, 3.815, 13.448], [8.202, 1.289, 8.84], [3.858, 4.137, 10.256], [1.189, 4.68, 7.831], [5.832, 3.13, 6.172], [0.945, 0.362, 12.342], [2.469, 7.542, 7.212], [9.342, 5.638, 5.283], [2.019, 7.361, 10.773], [4.142, 9.447, 10.735], [9.357, 4.074, 5.73], [6.7, 7.83, 8.196], [0.802, 9.751, 7.21], [1.194, 6.704, 9.561], [0.252, 5.694, 8.692], [4.373, 0.968, 5.632], [9.897, 6.681, 7.691], [2.63, 5.498, 5.748], [7.687, 5.049, 11.004], [3.447, 0.871, 8.634], [9.384, 3.28, 11.857], [0.594, 9.909, 9.825], [6.666, 3.074, 12.271], [1.039, 8.219, 11.743], [7.42, 2.819, 6.452], [1.883, 1.278, 8.45], [4.328, 0.205, 14.931], [0.444, 3.66, 5.642], [4.423, 2.023, 8.069], [1.805, 4.212, 6.374], [0.62, 0.262, 8.45], [5.655, 9.195, 10.227], [3.784, 10.035, 7.772], [9.432, 7.019, 6.151], [6.34, 7.835, 6.618], [4.074, 9.519, 12.3], [10.14, 4.779, 9.908], [6.817, 6.037, 10.066], [2.758, 6.184, 11.672], [8.34, 2.939, 5.044], [7.462, 1.465, 7.386], [6.32, 5.099, 14.08], [3.729, 0.465, 10.179], [3.079, 4.591, 11.625], [0.038, 4.473, 11.504], [5.631, 1.067, 15.213], [3.541, 6.37, 6.797], [8.438, 3.956, 7.128], [7.792, 10.199, 9.239], [2.795, 9.296, 5.474], [7.861, 3.433, 11.235], [5.598, 9.187, 6.054], [9.276, 9.531, 11.846], [0.24, 7.899, 5.608], [0.316, 9.706, 11.435], [7.797, 3.08, 21.938], [0.841, 6.546, 18.051], [2.277, 6.573, 19.735], [8.648, 8.345, 20.224], [7.796, 10.081, 21.938], [3.958, 1.326, 22.435], [6.982, 0.377, 14.627], [1.293, 6.575, 23.53], [7.84, 1.328, 23.895], [10.325, 6.577, 22.136], [10.324, 3.077, 22.138], [7.75, 3.089, 19.92], [2.587, 4.826, 23.906], [1.293, 3.075, 23.53], [1.1, 8.281, 19.954], [3.654, 8.307, 20.208], [8.984, 1.327, 20.302], [7.84, 4.828, 23.893], [6.547, 3.075, 23.525], [6.294, 4.598, 17.17], [9.21, 4.826, 22.422], [2.307, 3.095, 19.72], [4.979, 4.967, 18.574], [7.684, 10.243, 19.853], [0.147, 1.326, 23.951], [3.695, 4.901, 20.302], [0.839, 10.061, 18.176], [5.4, 1.325, 23.956], [5.937, 6.91, 19.101], [5.978, 9.762, 18.982], [1.293, 10.075, 23.531], [0.146, 4.827, 23.952], [2.546, 6.579, 21.949], [8.741, 6.584, 18.249], [10.194, 4.796, 18.288], [9.032, 4.832, 20.24], [4.853, 1.143, 18.547], [10.323, 10.075, 22.139], [5.925, 1.427, 16.785], [3.736, 1.232, 20.29], [5.071, 10.076, 22.143], [6.547, 6.575, 23.524], [2.588, 1.329, 23.907], [5.4, 8.325, 23.956], [4.778, 8.305, 18.216], [9.21, 1.326, 22.423], [0.94, 3.11, 18.032], [2.545, 3.08, 21.947], [7.798, 6.58, 21.938], [7.662, 6.435, 19.873], [3.57, 10.079, 18.159], [2.588, 8.328, 23.904], [3.959, 8.325, 22.433], [1.201, 4.814, 19.885], [10.161, 8.323, 18.368], [5.4, 4.826, 23.956], [7.839, 8.327, 23.892], [8.857, 3.029, 18.298], [2.224, 10.054, 19.758], [10.27, 1.329, 18.095], [0.146, 8.324, 23.952], [5.071, 3.076, 22.143], [3.599, 6.51, 18.105], [6.547, 10.074, 23.525], [9.211, 8.326, 22.422], [9.943, 8.358, 16.429], [8.779, 10.102, 18.236], [6.465, 4.623, 19.945], [5.072, 6.575, 22.141], [3.958, 4.825, 22.434], [2.545, 10.082, 21.948], [5.881, 8.145, 16.575], [3.961, 3.07, 18.403], [9.492, 4.835, 16.348], [5.438, 2.559, 14.456], [6.488, 1.588, 19.641], [0.476, 6.54, 15.255], [5.459, 8.307, 14.06], [1.238, 1.374, 19.864], [3.154, 1.262, 12.971], [7.989, 7.746, 14.383], [7.439, 6.239, 16.075], [8.0, 9.446, 16.128], [7.827, 3.067, 16.36], [9.588, 1.366, 16.23], [4.105, 4.062, 12.795], [8.872, 7.388, 12.424], [9.298, 1.047, 13.649]]}, "structure_after_r2SCAN": {"cell_angstrom": [10.5, 10.5, 29.0], "elements": "O O O O O O Si O Si Si Si O O O O O Si Si Si O O O O O O Si Si Si O O O Si O O O O Si O O O O Si O O O O Si Si O O Si Si O O Si O O O O O Si Si Si Si O O O Si O O O Si O O Hf O O Hf O Hf O O O Hf O Hf O O O O Hf O Hf Hf Hf Hf O O O O O O Hf O O O Hf O Hf O O O O Hf O O Hf Hf O O O Hf O O Hf O Hf O O O Hf Hf O O O Hf Hf O O O O Hf O O O O O O Ba Ba O Ba O Ca Ca Ca O O Ca Ba", "tags": "1011100110110100010100100110001000010111100100001000111100111110010101012111221222212211122121112112112221111211222212122112211221112212211122211111111111111111", "positions_angstrom": [[7.77, 2.384, 9.936], [5.072, 6.774, 6.342], [6.284, 4.99, 8.859], [10.322, 5.598, 12.504], [3.181, 8.261, 10.092], [7.881, 7.636, 6.004], [1.552, 8.604, 6.347], [7.616, 7.442, 10.314], [4.702, 5.154, 9.346], [4.148, 9.952, 6.18], [7.0, 8.802, 9.498], [5.21, 6.3, 10.461], [2.979, 3.093, 6.249], [1.526, 3.79, 11.56], [3.766, 5.393, 8.072], [9.77, 1.144, 8.436], [4.413, 2.364, 6.48], [5.546, 3.632, 13.404], [8.202, 1.289, 8.84], [3.834, 4.1, 10.212], [1.189, 4.68, 7.831], [5.832, 3.13, 6.172], [0.854, 0.336, 12.276], [2.469, 7.542, 7.212], [9.342, 5.638, 5.283], [2.045, 7.323, 10.767], [4.127, 9.433, 10.727], [9.357, 4.074, 5.73], [6.7, 7.83, 8.196], [0.802, 9.751, 7.21], [1.21, 6.675, 9.553], [0.252, 5.694, 8.692], [4.373, 0.968, 5.632], [9.897, 6.681, 7.691], [2.63, 5.498, 5.748], [7.626, 5.008, 11.036], [3.447, 0.871, 8.634], [9.332, 3.238, 11.808], [0.588, 9.864, 9.786], [6.599, 2.958, 12.235], [1.074, 8.194, 11.722], [7.42, 2.819, 6.452], [1.883, 1.278, 8.45], [4.221, -0.04, 14.91], [0.444, 3.66, 5.642], [4.423, 2.023, 8.069], [1.805, 4.212, 6.374], [0.62, 0.262, 8.45], [5.647, 9.185, 10.226], [3.784, 10.035, 7.772], [9.432, 7.019, 6.151], [6.34, 7.835, 6.618], [4.007, 9.48, 12.28], [10.079, 4.791, 9.875], [6.792, 6.015, 10.095], [2.748, 6.108, 11.656], [8.34, 2.939, 5.044], [7.462, 1.465, 7.386], [6.144, 4.947, 13.995], [3.723, 0.448, 10.164], [3.015, 4.496, 11.574], [-0.025, 4.429, 11.461], [5.532, 0.82, 15.122], [3.541, 6.37, 6.797], [8.438, 3.956, 7.128], [7.783, 10.198, 9.234], [2.795, 9.296, 5.474], [7.794, 3.39, 11.236], [5.598, 9.187, 6.054], [9.252, 9.416, 11.76], [0.24, 7.899, 5.608], [0.293, 9.638, 11.388], [7.562, 2.489, 21.714], [0.638, 5.97, 17.883], [2.061, 5.988, 19.529], [8.416, 7.75, 19.992], [7.561, 9.49, 21.715], [3.723, 0.735, 22.211], [6.886, 0.246, 14.464], [1.058, 5.984, 23.306], [7.605, 0.737, 23.672], [10.09, 5.986, 21.913], [10.089, 2.486, 21.915], [7.513, 2.492, 19.706], [2.352, 4.235, 23.683], [1.058, 2.484, 23.307], [0.856, 7.692, 19.761], [3.414, 7.726, 19.977], [8.777, 0.735, 20.047], [7.605, 4.236, 23.67], [6.312, 2.483, 23.301], [6.112, 4.2, 16.906], [8.975, 4.235, 22.199], [2.111, 2.514, 19.499], [4.763, 4.407, 18.298], [7.442, 9.657, 19.645], [-0.088, 0.734, 23.727], [3.468, 4.327, 20.056], [0.596, 9.454, 17.971], [5.165, 0.734, 23.732], [5.696, 6.344, 18.914], [5.738, 9.206, 18.77], [1.058, 9.483, 23.307], [-0.089, 4.236, 23.729], [2.311, 5.988, 21.725], [8.541, 5.955, 18.08], [9.982, 4.21, 18.136], [8.794, 4.226, 20.042], [4.64, 0.569, 18.345], [10.088, 9.484, 21.916], [5.849, 1.093, 16.698], [3.506, 0.67, 20.052], [4.836, 9.484, 21.92], [6.312, 5.983, 23.3], [2.352, 0.738, 23.684], [5.165, 7.733, 23.732], [4.552, 7.74, 18.014], [8.975, 0.735, 22.199], [0.734, 2.518, 17.838], [2.31, 2.489, 21.724], [7.562, 5.988, 21.714], [7.414, 5.826, 19.668], [3.34, 9.512, 17.933], [2.353, 7.737, 23.681], [3.724, 7.734, 22.21], [0.971, 4.223, 19.685], [9.891, 7.73, 18.206], [5.165, 4.234, 23.732], [7.604, 7.736, 23.669], [8.642, 2.478, 18.086], [1.997, 9.452, 19.538], [10.048, 0.742, 17.979], [-0.089, 7.733, 23.729], [4.836, 2.484, 21.92], [3.369, 5.942, 17.848], [6.312, 9.483, 23.301], [8.976, 7.734, 22.199], [9.631, 7.661, 16.248], [8.554, 9.513, 18.038], [6.233, 4.014, 19.666], [4.836, 5.983, 21.918], [3.723, 4.234, 22.211], [2.31, 9.49, 21.725], [5.654, 7.651, 16.392], [3.75, 2.505, 18.159], [9.392, 4.294, 16.14], [5.304, 2.351, 14.384], [6.248, 0.985, 19.501], [0.538, 5.958, 15.258], [5.203, 7.92, 13.944], [1.018, 0.781, 19.644], [3.008, 1.134, 13.118], [7.656, 7.612, 14.163], [7.326, 5.954, 15.914], [7.946, 9.182, 15.866], [7.655, 2.674, 16.166], [9.415, 0.756, 16.064], [3.974, 3.883, 12.749], [8.827, 7.32, 12.434], [9.164, 0.926, 13.524]]}, "run_times": ["melt and quench of 2 cells with the learned potential PET-MAD, 64 runs (160 atoms): 1,966 to 6,242 s each on 4 vCPUs (AMD EPYC, Intel Xeon).", "r²SCAN relaxation, 128 runs (160 atoms): 118 to 1,112 s each on 16 vCPUs (AMD EPYC, Intel Xeon).", "HSE06 single point, 4 runs (160 atoms): 519 to 1,405 s each on 16 vCPUs (AMD EPYC, Intel Xeon)."]}